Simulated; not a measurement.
{"formula": "ZrRu6P4", "space_group": "P-6m2", "property": "plasma frequency and Fermi velocity", "method": {"name": "r²SCAN", "program": "The DFT code and BoltzTraP2 26.3.1", "known_error": "In our tests on 28 metals, its plasma frequencies missed the measured ones by 13% in the median and were mostly too high, most of all in the magnets Fe and FeSn, at 1.7 and 2.6 times the measured."}, "notes": ["BoltzTraP2 interpolated the bands from 140 irreducible k-points. The sums over the Fermi surface are at 300 K, without spin–orbit coupling. The plasma frequency is Drude's, unscreened. All electrons are taken to have one mean free path λ, which isn't calculated. Correlations that make electrons heavier are left out."], "structure": {"cell": {"a": 6.841, "c": 3.707}, "sites": [["Zr", "1a", 0, 0, 0], ["Ru", "3j", 0.5336, 0.4664, 0], ["Ru", "3k", 0.1957, 0.8043, 0.5], ["P", "1c", "1/3", "2/3", 0], ["P", "3k", 0.8109, 0.1891, 0.5]], "relaxed_in": "r²SCAN", "starting_structure": "a calculated one, made by putting other elements into a structure from the Materials Project or the Crystallography Open Database and relaxing it with the learned potential PET-OMat"}, "values": {"plasma_frequency_eV": 2.87, "rms_fermi_velocity_1e5_m_per_s": 3.34, "resistivity_times_mean_free_path_1e-16_ohm_m2": 22.0, "lowest_plasma_frequency_eV": 2.15, "highest_plasma_frequency_eV": 3.93, "resistivity_times_mean_free_path_along_best_axis_1e-16_ohm_m2": 12.4, "resistivity_times_mean_free_path_along_worst_axis_1e-16_ohm_m2": 36.1}, "ground_state": {"method": "r²SCAN", "program": "dft", "energy_above_hull_meV_per_atom": 12, "magnetic_order": "none"}, "notes_on_the_results": {"notes": ["The plasma frequency is 2.15 eV in the ab plane and 3.93 along c, with a root mean square of 2.87. On their own k-mesh, these sums have 0.39 states per eV and atom at the Fermi level.", "The resistivity times λ is 36.1 × 10⁻¹⁶ Ω m² in the ab plane and 12.4 along c, with a harmonic mean of 22.0."]}, "run_times": {"this_property": ["r²SCAN single point with band energies (11 atoms, 396 k-points, bands at 56 k-points): 16 s on 4 vCPUs (AMD EPYC).", "r²SCAN single point with band energies, 2 runs (11 atoms, 396 k-points): 11 s (bands at 140 k-points) and 22 s (bands at 320 k-points) on 16 vCPUs (AMD EPYC).", "BoltzTraP2, band interpolation and Boltzmann transport, 2 runs (11 atoms, 6 bands): 4 s (56 irreducible k-points) and 5 s (140 irreducible k-points) on 4 vCPUs (AMD EPYC).", "Together these used 10 vCPU-minutes."]}}